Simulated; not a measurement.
{"formula": "Tb3ONSe2", "space_group": "C2/m", "property": "point defect", "of": {"defect": "O vacancy"}, "method": {"name": "HSE06 supercell at one k-point, with the atoms held where r²SCAN left them after a search in PBEsol, and corrected for its size", "program": "VASP 6.6.1, with our DFT code for the band gap and the permittivities, and pydefect 0.10.1 for the correction", "known_error": "Seven anion vacancies' levels were 0.5 eV from measured ones on average."}, "notes": ["Charges from +2 to 0 were calculated, in a supercell of 56 atoms whose images lie 9.7 Å apart. There, at one mean-value k-point, away from Γ, VASP relaxed six defect structures with PBEsol, and then, with r²SCAN, the best at each charge that the defect held. A relaxation stops, often at its first step in the second functional, once it is predicted to gain under 4 meV more in the first or 8 meV in the second, and that gain is counted. One that runs out of steps may have up to 50 meV left. The size correction (after Kumagai and Oba) uses a static permittivity of 13.0 to 16.6 by axis.", "The remaining notes are on the crystal's structure and ground state.", "Tb is calculated as trivalent, with its 4f electrons held in the core, so their moment and levels are left out. Its PAW file is pslibrary's, regenerated with an added f projector that was set by agreement with VASP.", "Tb's filled 4f level can really lie above the anions' bands, and narrow the gap greatly.", "The gap in r²SCAN is usually too narrow, unless a real 4f level lies inside it."], "caution": "Some of these results are doubtful; see the notes after them.", "values": {"host_band_gap_eV": 2.94, "stable_charges": [2, 1, 0], "further_charges_may_be_stable": true, "transition_levels": [{"charges": "+2/+1", "above_valence_band_eV": 1.74, "below_conduction_band_eV": 1.2}, {"charges": "+1/0", "above_valence_band_eV": 2.39, "below_conduction_band_eV": 0.55}]}, "structure": {"cell": {"a": 15.548, "b": 3.914, "c": 9.753, "beta": 98.17}, "sites": [["Tb", "4i", 0.0476, 0, 0.2586], ["Tb", "4i", 0.1943, 0, 0.675], ["Tb", "4i", 0.3926, 0, 0.0555], ["O", "4i", 0.4627, 0, 0.8623], ["N", "4i", 0.0952, 0, 0.811], ["Se", "4i", 0.2141, 0, 0.1497], ["Se", "4i", 0.3702, 0, 0.5289]], "relaxed_in": "r²SCAN", "starting_structure": "a calculated one from the Materials Project"}, "ground_state": {"method": "r²SCAN", "program": "our DFT code", "energy_above_hull_meV_per_atom": 2, "magnetic_order_without_4f_moments": "none"}, "notes_on_the_results": {"notes": ["VASP then ran HSE06 on three of the defect's structures and on the perfect cell, with the atoms held. Those are the states that were stable in r²SCAN or might become so, and the hybrid hasn't tested any other charge. The valence-band top is the perfect cell's highest level, moved by r²SCAN's step from its k-point to the true top, and the gap of 2.9 eV is HSE06's by our DFT code. The 4f electrons of Tb are held in the core, so any band edge, level or trapping that they would bring is left out.", "As the Fermi level rises through the gap, the defect's charge goes from +2 to +1, then 0. (+2/+1) lies 1.74 eV above the valence-band top and 1.20 eV below the conduction-band bottom. (+1/0) lies 2.39 eV above the valence-band top and 0.55 eV below the conduction-band bottom. No negative state was found to be stable in the gap.", "Counting from the valence-band top, the study from r²SCAN's energies, in the same gap, has (+2/+1) at 1.66 eV; (+1/0) at 2.36 eV.", "At a charge of +2, its 4 nearest Tb (at first 2.28 to 2.31 Å away) move about 0.3 Å outwards, and its nearest O (at first 2.77 Å away) moves about 0.25 Å inwards. At a charge of +1, with one unpaired electron and 82% of the atoms' spin on four Tb, its 4 nearest Tb (at first 2.28 to 2.31 Å away) move about 0.15 Å outwards, and its nearest O (at first 2.77 Å away) moves about 0.15 Å inwards. At a charge of 0, its 4 nearest Tb (at first 2.28 to 2.31 Å away) move about 0.1 Å outwards, and its nearest O (at first 2.77 Å away) moves about 0.05 Å inwards.", "No run was made at a negative charge, since the search stops where PBEsol shows no level of the defect's own for more electrons, so such a state isn't ruled out.", "HSE06 often makes so wide a gap too narrow, by a few tenths of an eV or, in the widest, by over 2 eV, so levels may lie further from one edge or both than is given, and one just inside the true gap may be missed."]}, "run_times": {"this_property": ["Our DFT code, r²SCAN single point (14 atoms, 36 k-points): 11 s on 4 vCPUs (AMD EPYC).", "Our DFT code, HSE06 single point with band energies (14 atoms, 36 k-points, bands at 2 k-points): 2.6 min on 16 vCPUs (AMD EPYC).", "Our DFT code, r²SCAN single point with band energies (14 atoms, 81 k-points, bands at 4 k-points): 24 s on 4 vCPUs (AMD EPYC).", "Our DFT code, r²SCAN DFPT Γ-point phonons, permittivity and Born charges with their ground state (14 atoms, 60 k-points, 768-point k-mesh for the field's response in a reduced basis): 24 min on 16 vCPUs (AMD EPYC).", "pydefect, finite-size charge corrections, 8 runs: 2 to 3 s each on 4 vCPUs, summing to 17 s.", "Its runs, timed or not, include those on the perfect crystal, and the semilocal search for the defect's structures."]}}